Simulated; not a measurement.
{"material": "amorphous Si₆₈Al₃₂ oxide", "family": "silicate glasses and oxynitrides", "design": {"base": "Si", "second": "Al", "second_percent": 32, "third": null, "third_percent": 0, "fourth": null, "fourth_percent": 0, "nitrogen": 0}, "nominal_atomic_percent": {"Al": 11.27, "O": 64.79, "Si": 23.94}, "method": "One cell of this glass, which learned potentials quenched from the melt and DFT then relaxed. One cell's values scatter about the glass's. Springs kept the hot anions from pairing. So fast a quench leaves more disorder than a real glass has, and the composition may really crystallise or unmix. VASP then calculated the cells in r²SCAN+rVV10 at one k-point, without spin. A cell counts as relaxed if no force is over 0.15 eV/Å. A learned potential proposes how the ions follow a strain or a field, and directions in which it slides are pinned. That can leave one cell's modulus a fifth too high. The moduli are Voigt's averages, an upper bound. Neighbours are counted within 1.32 times the cation's usual distance to its three nearest anions, and their means are over the cations. The mean bond length averages each kind of bond's median. The formation energy is from the elements' crystals and molecules, whose runs had their own cutoff and k-meshes, with no correction. The electrons' responses are plain r²SCAN's. The spectrum is of independent electrons on a finer mesh, with the empty bands raised by HSE06's shift. Tauc's line is fitted where α is 30,000 to 200,000 per cm, and no gap is given where it ends well below the cells' lowest transitions. The index is at 633 nm, from ε∞ in a finite field, with that spectrum's dispersion.", "check_against_measurements": {"summary": "Against measurements on dense films and bulk glasses of oxides and oxynitrides, this method's mean error, and its root-mean-square error in a change, were: density 1% low and 5% (45 cases); Young's modulus 18% low and 21% (29 cases); index 1% high and 3% (34 cases); dielectric constant κ 3% low and 37% (76 cases); Tauc gap 13% low and 23% (31 cases, and 1 with no value). Over amorphous materials of all sorts, they were 1% high and 2% for 50 bond lengths, and 1% high and 13% for 53 coordination numbers. No formation energy or thermal conductivity was compared.", "properties": {"density": {"bar": "met", "least_change_taken_as_resolved": "12%"}, "Young's modulus": {"bar": "missed, with an error in a change of 21% (23% among films), against a bar of 11% and 64% for predicting no change", "least_change_taken_as_resolved": "26%"}, "refractive index": {"bar": "missed, with an error in a change of 4.1% among films, against a bar of 3.5% and 19% for predicting no change", "least_change_taken_as_resolved": "7%"}, "dielectric constant κ": {"bar": "missed, with an error in a change of 37% (45% among films), against a bar of 15% and 90% for predicting no change", "least_change_taken_as_resolved": "57%"}, "Tauc gap": {"bar": "missed, with an error in a change of 23%, against a bar of 9% and 39% for predicting no change", "least_change_taken_as_resolved": "26%"}, "mean bond length": {"bar": "missed, with an error in a change of 2.7% among films, against a bar of 2% and 22% for predicting no change", "least_change_taken_as_resolved": "4%"}, "mean coordination number": {"bar": "missed, with an error in a change of 13% (15% among films), against a bar of 10% and 69% for predicting no change", "least_change_taken_as_resolved": "17%"}}}, "atoms_in_the_cell": {"Al": 12, "O": 66, "Si": 24}, "density_g_per_cm3": 2.254, "youngs_modulus_gpa": 76.465, "mean_coordination": 4.111, "mean_bond_length_angstrom": 1.678, "formation_energy_ev_per_atom": -3.006, "static_dielectric_constant": 4.285, "refractive_index": 1.473, "tauc_gap_ev": 6.93, "bulk_modulus_gpa": 44.575, "shear_modulus_gpa": 31.49, "electronic_dielectric_constant": 2.147, "hse06_gap_between_levels_at_gamma_ev": 5.831, "failures": [], "structure_from_the_learned_potential": {"cubic_cell_side_angstrom": 11.448, "positions_angstrom": {"Al": [[2.68, 8.152, 7.507], [6.293, 1.12, 2.262], [9.297, 2.67, 0.995], [7.308, 8.663, 10.261], [4.146, 1.412, 4.989], [0.063, 3.902, 2.052], [1.0, 8.408, 4.509], [9.843, 9.643, 9.145], [10.4, 8.911, 2.869], [1.259, 6.942, 2.185], [9.624, 5.859, 2.221], [0.307, 7.617, 9.253]], "O": [[9.678, 4.038, 2.063], [10.459, 3.403, 5.11], [2.099, 1.777, 10.898], [6.122, 9.995, 7.419], [11.373, 7.669, 11.009], [0.852, 10.852, 7.091], [5.788, 9.783, 4.876], [5.911, 7.624, 6.471], [5.727, 4.115, 6.103], [10.392, 8.216, 8.413], [0.685, 5.972, 8.9], [9.687, 7.783, 1.711], [5.698, 0.909, 5.733], [7.237, 5.523, 10.267], [6.248, 1.522, 10.651], [1.282, 10.066, 4.704], [6.187, 11.24, 1.149], [6.482, 10.328, 10.066], [11.443, 5.707, 2.272], [4.145, 0.002, 10.899], [3.777, 3.056, 4.735], [0.329, 3.465, 9.849], [10.382, 5.93, 5.958], [3.69, 5.65, 5.461], [11.214, 10.658, 9.533], [3.998, 4.214, 1.264], [0.593, 2.752, 3.196], [9.822, 1.301, 3.852], [8.533, 10.562, 8.522], [2.911, 4.87, 10.322], [6.326, 5.376, 1.261], [7.244, 5.636, 7.508], [5.278, 4.842, 3.554], [9.704, 5.039, 9.285], [8.61, 3.434, 11.081], [6.549, 0.871, 8.256], [1.443, 3.96, 0.766], [6.094, 2.809, 2.054], [0.65, 8.549, 2.605], [3.771, 9.136, 6.622], [9.561, 10.387, 2.715], [9.31, 6.039, 0.213], [4.689, 5.021, 8.323], [11.254, 3.946, 7.458], [2.33, 11.411, 9.084], [7.354, 7.974, 8.685], [8.458, 1.27, 1.671], [9.047, 8.83, 10.714], [4.192, 1.928, 9.136], [2.438, 6.385, 1.074], [4.837, 6.375, 10.655], [8.446, 7.602, 6.155], [6.763, 7.763, 0.157], [1.537, 8.901, 8.675], [10.561, 8.185, 4.561], [1.937, 6.914, 3.858], [7.38, 0.229, 3.63], [2.93, 0.442, 5.66], [6.507, 3.338, 8.585], [0.48, 1.143, 5.285], [1.216, 4.854, 5.423], [8.938, 6.312, 3.767], [1.706, 7.448, 6.148], [4.966, 0.594, 3.447], [3.249, 7.051, 8.669], [11.061, 2.37, 0.67]], "Si": [[1.439, 11.344, 5.66], [2.18, 6.118, 5.269], [6.014, 11.343, 4.553], [5.748, 0.035, 11.114], [3.181, 0.953, 9.99], [6.054, 4.56, 7.618], [2.795, 4.952, 0.489], [11.242, 4.658, 8.89], [11.169, 4.537, 5.98], [5.429, 4.264, 2.052], [9.508, 6.982, 5.113], [1.074, 10.511, 8.629], [6.985, 10.815, 8.443], [6.272, 6.26, 11.356], [0.867, 2.769, 11.161], [4.616, 4.39, 4.96], [3.895, 5.847, 9.442], [9.877, 7.651, 0.093], [5.331, 9.124, 6.322], [5.84, 2.001, 9.14], [7.295, 7.235, 7.252], [8.92, 0.362, 2.958], [8.697, 4.91, 10.518], [11.12, 2.132, 4.348]]}}, "structure_relaxed_by_dft": {"cubic_cell_side_angstrom": 11.481, "positions_angstrom": {"Al": [[2.68, 8.167, 7.515], [6.427, 1.154, 2.264], [9.313, 2.693, 1.003], [7.319, 8.693, 10.276], [4.201, 1.417, 4.953], [0.053, 3.929, 2.032], [0.966, 8.383, 4.565], [9.839, 9.646, 9.112], [10.452, 8.935, 2.866], [1.259, 6.944, 2.221], [9.636, 5.879, 2.195], [0.271, 7.62, 9.193]], "O": [[9.702, 4.055, 2.067], [10.515, 3.371, 5.122], [2.096, 1.789, 10.934], [6.008, 10.036, 7.521], [11.374, 7.648, 10.951], [0.957, 11.02, 7.151], [5.856, 9.858, 4.939], [5.935, 7.674, 6.486], [5.71, 4.144, 6.129], [10.391, 8.23, 8.36], [0.684, 5.981, 8.837], [9.758, 7.833, 1.68], [5.742, 0.952, 5.753], [7.241, 5.543, 10.298], [6.273, 1.532, 10.68], [1.243, 10.038, 4.806], [6.285, 11.289, 1.165], [6.503, 10.372, 10.112], [11.454, 5.733, 2.228], [4.18, 0.028, 11.021], [3.79, 3.057, 4.732], [0.342, 3.512, 9.889], [10.406, 5.916, 5.904], [3.681, 5.657, 5.45], [11.209, 10.664, 9.505], [4.026, 4.211, 1.256], [0.639, 2.82, 3.191], [9.955, 1.297, 3.799], [8.51, 10.549, 8.497], [2.907, 4.92, 10.368], [6.341, 5.408, 1.266], [7.235, 5.651, 7.538], [5.296, 4.844, 3.558], [9.742, 5.107, 9.371], [8.625, 3.455, 11.121], [6.574, 0.883, 8.288], [1.456, 3.978, 0.77], [6.16, 2.836, 2.04], [0.673, 8.557, 2.646], [3.755, 9.123, 6.58], [9.618, 10.415, 2.699], [9.292, 6.071, 0.242], [4.675, 5.077, 8.351], [11.142, 3.934, 7.509], [2.349, 11.339, 9.248], [7.359, 7.998, 8.7], [8.471, 1.295, 1.709], [9.067, 8.842, 10.697], [4.186, 1.878, 9.181], [2.463, 6.388, 1.138], [4.844, 6.401, 10.701], [8.459, 7.583, 6.158], [6.781, 7.797, 0.146], [1.492, 8.916, 8.631], [10.563, 8.188, 4.556], [1.831, 6.841, 3.914], [7.481, 0.244, 3.688], [3.006, 0.382, 5.568], [6.46, 3.354, 8.614], [0.57, 1.148, 5.245], [1.228, 4.806, 5.582], [8.938, 6.339, 3.732], [1.692, 7.433, 6.189], [5.079, 0.629, 3.446], [3.258, 7.119, 8.725], [11.087, 2.41, 0.671]], "Si": [[1.497, 11.37, 5.663], [2.151, 6.085, 5.33], [6.097, 11.412, 4.584], [5.793, 0.049, 11.178], [3.189, 0.922, 10.079], [6.033, 4.585, 7.646], [2.812, 4.967, 0.51], [11.251, 4.68, 8.921], [11.169, 4.514, 6.023], [5.46, 4.277, 2.049], [9.51, 6.979, 5.093], [1.08, 10.538, 8.66], [6.963, 10.846, 8.475], [6.284, 6.293, 11.392], [0.874, 2.796, 11.198], [4.62, 4.401, 4.962], [3.893, 5.895, 9.486], [9.898, 7.673, 0.061], [5.329, 9.168, 6.347], [5.835, 1.997, 9.17], [7.308, 7.249, 7.269], [8.995, 0.363, 2.971], [8.702, 4.938, 10.572], [11.225, 2.146, 4.332]]}}, "run_times": ["melt and quench on the learned potential PET-MAD-S 1.6 (with VASP's single points, to correct its pressure), 5 runs (97 to 102 atoms): 2,657 to 4,687 s each on 4 vCPUs (AMD EPYC, Intel Xeon).", "r²SCAN+rVV10 relaxation in VASP, 6 runs (97 to 102 atoms): 193 to 1,161 s each on 16 vCPUs (AMD EPYC, Intel Xeon).", "r²SCAN response to a field in VASP, 4 runs (97 to 102 atoms): 692 to 1,534 s each on 16 vCPUs (AMD EPYC, Intel Xeon).", "r²SCAN+rVV10 force constants in VASP, 4 runs (97 to 102 atoms): 444 to 617 s each on 16 vCPUs (AMD EPYC).", "r²SCAN+rVV10 elastic constants in VASP, 6 runs (97 to 102 atoms): 591 to 1,236 s each on 16 vCPUs (AMD EPYC, Intel Xeon).", "HSE06 levels in VASP, 4 runs (97 to 102 atoms): 117 to 164 s each on 16 vCPUs (AMD EPYC).", "r²SCAN optical spectrum in VASP, 4 runs (97 to 102 atoms): 377 to 730 s each on 16 vCPUs (AMD EPYC).", "r²SCAN response to a field in VASP (again, by damped steps, as the Born charges had missed their sum rule), 2 runs (97 to 102 atoms): 1,189 to 1,286 s each on 16 vCPUs (AMD EPYC, Intel Xeon).", "melt and quench on the learned potential PET-MAD-S 1.6 (102 atoms): 4,333 s on 4 vCPUs (AMD EPYC)."]}